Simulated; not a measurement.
{"material": "P6₃/mcm Ta₅N₆(0001) on Pm-3m PrB₆(111)", "family": "joints between two conductors", "design": {"substrate": "PrB6", "film": "Ta5N6", "fit": 1}, "method": "One abrupt interface between two stoichiometric slabs in vacuum, at 0 K, with the film strained to the substrate. Indices are on the axes of each space group's standard setting. Each crystal was relaxed beforehand in r²SCAN+rVV10 in VASP. The learned potential PET-MAD ranked its faces and endings, and with D3 chose the arrangement, and but for magnetic metals and some other magnets set the film's thinning and inner displacements and each slab's far face, which DFT holds as they are. r²SCAN+rVV10 in our DFT code (PAW, 480 eV, dipole correction) relaxed up to 6 Å on each side of the interface, and the same atoms of each slab alone, for up to three pairs of endings. The values are those of the pair with the highest work of separation less the cost of its two cuts, which is the potential's less what the bare slabs gain in DFT.", "check_against_measurements": {"summary": "The works were compared with published values for 30 pairs. The 6 pairs of solid elements, whose values rest on estimated surface energies, were 0.27 J/m² off (root mean square), but the 24 of a metal on a carbide, nitride or boride, mostly measured as liquid drops and then raised by 28% (the median by which the solid metals' calculated surface energies exceed their liquids' measured surface tensions), were 1.3 J/m² too high on average, and their differences hardly beat predicting none (1.15 against 1.26 J/m²). The work functions of 41 faces, nearly all of elements, were 0.31 eV off, and 0.11 eV too low on average. Works between other compounds, and the distance, are unchecked. About a fifth of the library was added after this comparison: most of its magnets, ordered alloys and semimetals, every crystal of over 24 atoms, and those with Pr, Nd or a noble gas.", "properties": {"work of separation": {"bar": "missed, with an error in a change of 1.18 J/m², against a bar of 0.45 and 1.44 for predicting no change", "least_change_taken_as_resolved": "1.45 J/m²"}, "contact potential": {"bar": "missed, with an error in a change of 0.41 eV, against a bar of 0.30 and 0.82 for predicting no change", "least_change_taken_as_resolved": "0.45 eV"}}}, "warnings": ["The 4f electrons of Pr are held in the core, as for a trivalent atom, by pslibrary's PAW files with an added f projector that was set by agreement with VASP.", "Nothing tests how far the two crystals would react in time, or whether this interface could be grown. Other faces, endings or oxygen contents can give very different values."], "substrate": {"formula": "PrB6", "space_group": "Pm-3m", "lattice_lengths_A": [4.135, 4.135, 4.135], "face": "(111)", "cells_in_the_ending": 1, "outer_planes_before_relaxing": "B₃, Pr at 0.5 Å, B₃ at 1.0 Å, B₃ at 2.4 Å", "on_the_relaxed_bare_face": "each element's outermost atom lies at a depth of 0.0 Å for B and 0.5 Å for Pr", "bare_work_function_eV": 4.06}, "film": {"formula": "Ta5N6", "space_group": "P6_3/mcm", "lattice_lengths_A": [5.175, 5.175, 10.404], "face": "(0001)", "cells_in_the_ending": 1, "outer_planes_before_relaxing": "Ta, N₃ at 1.3 Å, Ta₃ at 2.6 Å (the cut goes through a plane of Ta₂, and leaves it partly filled, with Ta)", "on_the_relaxed_bare_face": "each element's outermost atom lies at a depth of 0.0 Å for Ta and 0.9 Å for N", "note": "The lattice lengths are the unstrained crystal's, and the bare levels the strained film's.", "bare_work_function_eV": 3.99}, "fit": "4 cells of Ta₅N₆(0001) on 3 of PrB₆(111), with [11-20] along [1-21], in 88.8 Å² and 237 atoms; the film is strained by −2.1% and −2.1% in the plane and +1.7% along its normal", "values": {"work_of_separation_J_per_m2": 1.93, "shortest_distance_across_A": 2.41, "contact_potential_eV": -0.07}, "standard_errors": {}, "definitions": {"work_of_separation_J_per_m2": "The energy to part the interface into two relaxed slabs, with the film still strained.", "shortest_distance_across_A": "The shortest distance between an atom of the substrate and one of the film.", "contact_potential_eV": "The film's work function less the substrate's, on the bare faces that join."}, "search": ["the learned potential PET-MAD, with D3's dispersion, relaxed 32 placings, and has a work of separation of 2.21 J/m² for this one", "PrB₆ ends, before relaxing and in one cell of its face, in B₃, Pr at 0.5 Å, B₃ at 1.0 Å, B₃ at 2.4 Å", "Ta₅N₆ ends, before relaxing and in one cell of its face, in Ta, N₃ at 1.3 Å, Ta₃ at 2.6 Å (the cut goes through a plane of Ta₂, and leaves it partly filled, with Ta)", "the potential has no spin, and was given La in place of Pr"], "other_endings": [], "bonding": "shortest distance across 2.41 Å (Ta–B, the film's atom first); contacts within 1.17 times their covalent radii and 0.7 Å of both atoms' shortest: Ta–B 10.1 per nm² at 2.41–2.80 Å", "structure": {"cell_A": [[0.0, 10.129, 0.0], [-8.772, -5.064, 0.0], [0.0, 0.0, 40.96]], "symbols": "B B B Pr B B B B B B Pr B B B B B B Pr B B B B B B Pr B B B B B B Pr B B B B B B Pr B B B B B B Pr B B B B B B Pr B B B B B B Pr B B B B B B Pr B B B B B B Pr B B B B B B Pr B B B B B B Pr B B B B B B Pr B B B B B B Pr B B B Ta N N N Ta Ta Ta N N N Ta Ta N N N Ta Ta Ta N N N Ta Ta N N N Ta Ta Ta N N N Ta Ta N N N Ta Ta Ta N N N Ta Ta N N N Ta Ta Ta N N N Ta Ta N N N Ta Ta Ta N N N Ta Ta N N N Ta Ta Ta N N N Ta Ta N N N Ta Ta Ta N N N Ta Ta N N N Ta Ta Ta N N N Ta Ta N N N Ta Ta Ta N N N Ta Ta N N N Ta Ta Ta N N N Ta Ta N N N Ta Ta Ta N N N Ta", "substrate_atoms": 105, "positions_from_the_learned_potential_A": [[-0.81, 0.46, 6.73], [-2.92, 4.14, 6.72], [-5.04, 0.46, 6.72], [-5.86, 3.38, 7.13], [-2.06, 1.19, 7.46], [-2.92, 2.68, 7.45], [-3.78, 1.19, 7.46], [-3.79, 2.19, 8.94], [-2.92, 0.69, 8.94], [-2.06, 2.19, 8.94], [-5.85, -0.0, 9.49], [-4.97, 2.87, 9.91], [-5.85, 4.39, 9.92], [-6.73, 2.87, 9.91], [-6.72, 3.88, 11.36], [-5.85, 2.37, 11.36], [-4.97, 3.88, 11.36], [-2.92, 1.69, 11.87], [-7.88, 4.57, 12.35], [-5.85, 1.0, 12.34], [-3.82, 4.57, 12.35], [-0.87, 0.51, 13.76], [-2.93, 4.06, 13.76], [-4.97, 0.5, 13.76], [-5.84, 3.34, 14.31], [-2.06, 1.18, 14.71], [-2.92, 2.7, 14.72], [-3.8, 1.2, 14.71], [-3.78, 2.19, 16.18], [-2.93, 0.7, 16.18], [-2.07, 2.19, 16.18], [-5.84, -0.06, 16.51], [-5.02, 2.87, 16.98], [-5.85, 4.27, 17.11], [-6.68, 2.87, 16.97], [-3.73, 5.53, 6.73], [-5.84, -0.93, 6.72], [-7.96, 5.53, 6.72], [-0.01, 3.38, 7.13], [-4.99, 6.26, 7.46], [-5.85, -2.39, 7.45], [-6.71, -3.87, 7.46], [-6.72, -2.87, 8.94], [-5.85, 5.75, 8.94], [-4.98, -2.87, 8.94], [-8.77, 5.06, 9.49], [-7.89, -2.19, 9.91], [-0.0, 4.39, 9.92], [-0.88, 2.87, 9.91], [-0.87, 3.88, 11.36], [-8.77, -2.7, 11.36], [-7.9, -1.18, 11.36], [-5.85, 6.75, 11.87], [-2.06, 4.57, 12.34], [-8.76, -4.04, 12.35], [-6.72, -0.52, 12.35], [-3.82, 5.58, 13.8], [-5.85, -1.03, 13.8], [-7.88, -4.55, 13.8], [-0.02, 3.38, 14.31], [-4.99, 6.25, 14.85], [-5.85, -2.38, 14.85], [-6.72, -3.87, 14.85], [-6.73, -2.86, 16.35], [-5.85, 5.74, 16.35], [-4.97, -2.87, 16.35], [-8.72, 5.09, 16.51], [-8.0, -2.13, 17.11], [-0.03, 4.35, 16.98], [-0.86, 2.91, 16.97], [-6.65, 0.46, 6.73], [-8.77, 4.14, 6.72], [-2.12, 5.53, 6.72], [-2.93, -1.69, 7.13], [-7.91, 1.19, 7.46], [-8.77, 2.68, 7.45], [-0.86, 6.26, 7.46], [-0.87, 7.26, 8.94], [-0.0, 5.75, 8.94], [-7.91, 2.19, 8.94], [-2.92, 5.06, 9.49], [-2.05, 7.94, 9.91], [-2.93, -0.67, 9.92], [-3.8, -2.19, 9.91], [-3.8, -1.18, 11.36], [-2.92, 7.43, 11.36], [-2.05, -1.18, 11.36], [-8.77, 1.69, 11.87], [-4.97, -0.53, 12.35], [-2.95, 6.09, 12.35], [-0.86, -0.49, 12.34], [-6.73, 0.5, 13.76], [-8.77, 4.06, 13.76], [-2.06, 5.58, 13.76], [-2.9, 8.45, 14.31], [-7.9, 1.19, 14.71], [-0.01, 7.76, 14.72], [-0.87, 6.25, 14.72], [-0.86, 7.25, 16.18], [-0.0, 5.77, 16.18], [-7.92, 2.18, 16.17], [-2.97, 5.09, 16.51], [-2.07, 7.98, 16.97], [-2.9, -0.71, 16.97], [-3.7, -2.14, 17.1], [-5.86, 6.74, 34.24], [-5.87, 0.04, 33.3], [-7.28, -2.56, 33.3], [-4.44, 7.56, 33.3], [-7.37, 0.83, 31.93], [-4.37, 5.87, 31.93], [-5.85, -1.65, 31.93], [-4.41, 7.58, 30.59], [-5.87, 0.01, 30.59], [-7.31, -2.54, 30.59], [-7.32, -0.85, 29.31], [-5.86, -3.38, 29.3], [-0.02, 3.4, 27.99], [-7.3, 0.83, 27.99], [-5.88, -1.71, 27.99], [-5.83, -0.03, 26.64], [-4.4, -2.5, 26.64], [-7.36, -2.56, 26.64], [-7.3, 0.83, 25.29], [-5.88, -1.71, 25.3], [-0.01, 3.39, 25.29], [-5.86, 6.74, 23.96], [-7.31, -0.85, 23.98], [-5.87, -0.0, 22.69], [-7.28, -2.54, 22.68], [-4.43, 7.56, 22.68], [-7.35, 0.85, 21.38], [-4.37, 5.87, 21.29], [-5.85, -1.65, 21.29], [-4.46, 7.55, 19.96], [-5.87, 0.13, 19.95], [-7.26, -2.57, 19.96], [-5.86, 6.74, 18.85], [-1.47, 4.21, 34.24], [-1.48, 7.64, 33.3], [-2.89, 5.04, 33.3], [-0.05, 5.03, 33.3], [-2.98, -1.7, 31.93], [-8.76, -1.73, 31.93], [-1.46, 5.94, 31.93], [-0.02, 5.05, 30.59], [-1.48, 7.6, 30.59], [-2.93, 5.06, 30.59], [-2.94, 6.75, 29.31], [-1.48, 4.22, 29.3], [-4.4, 5.93, 27.99], [-2.92, 8.42, 27.99], [-1.5, 5.89, 27.99], [-1.44, 7.57, 26.64], [-0.01, 5.1, 26.64], [-2.97, 5.04, 26.64], [-2.92, 8.42, 25.29], [-1.5, 5.89, 25.3], [-4.4, 5.93, 25.29], [-1.48, 4.21, 23.99], [-2.94, 6.73, 23.98], [-1.49, 7.59, 22.74], [-2.93, 5.06, 22.69], [-0.01, 5.05, 22.74], [-3.0, -1.71, 21.42], [-8.74, -1.74, 21.42], [-1.45, 5.92, 21.37], [-8.77, -0.04, 20.1], [-1.52, 7.59, 20.1], [-2.82, 5.0, 19.95], [-1.29, 4.1, 19.04], [-1.47, 9.28, 34.24], [-1.48, 2.57, 33.3], [-2.89, -0.02, 33.3], [-0.05, 10.09, 33.3], [-2.98, 3.36, 31.93], [-8.76, 3.34, 31.93], [-1.46, 0.88, 31.93], [-0.02, 10.11, 30.59], [-1.48, 2.54, 30.59], [-2.93, -0.01, 30.59], [-2.94, 1.68, 29.31], [-1.48, -0.85, 29.3], [-4.4, 0.86, 27.99], [-2.92, 3.36, 27.99], [-1.5, 0.83, 27.99], [-1.44, 2.5, 26.64], [-0.01, 0.03, 26.64], [-2.97, -0.03, 26.64], [-2.92, 3.36, 25.29], [-1.5, 0.83, 25.3], [-4.4, 0.86, 25.29], [-1.47, 9.28, 23.99], [-2.94, 1.68, 23.98], [-1.47, 2.53, 22.74], [-2.94, -0.01, 22.74], [-0.01, 10.12, 22.69], [-2.96, 3.37, 21.38], [-0.01, 8.41, 21.38], [-1.47, 0.86, 21.38], [-0.12, 10.05, 19.95], [-1.46, 2.52, 20.1], [-2.95, -0.02, 20.1], [-1.66, -0.95, 19.04], [-5.86, 1.68, 34.24], [-5.87, 5.1, 33.3], [-7.28, 2.51, 33.3], [-4.44, 2.49, 33.3], [-7.37, -4.24, 31.93], [-4.37, 0.8, 31.93], [-5.85, 3.41, 31.93], [-4.41, 2.52, 30.59], [-5.87, 5.07, 30.59], [-7.31, 2.52, 30.59], [-7.32, 4.21, 29.31], [-5.86, 1.68, 29.3], [-0.02, 8.46, 27.99], [-7.3, 5.89, 27.99], [-5.88, 3.36, 27.99], [-5.83, 5.04, 26.64], [-4.4, 2.57, 26.64], [-7.36, 2.51, 26.64], [-7.3, 5.89, 25.29], [-5.88, 3.36, 25.3], [-0.01, 8.46, 25.29], [-5.86, 1.68, 23.99], [-7.34, 4.22, 23.98], [-5.88, 5.1, 22.68], [-7.31, 2.54, 22.74], [-4.4, 2.54, 22.74], [-7.37, -4.24, 21.29], [-4.39, 0.82, 21.38], [-5.84, 3.43, 21.42], [-4.41, 2.55, 20.1], [-5.87, 5.13, 19.96], [-7.3, 2.56, 20.1], [-5.86, 1.9, 19.04]], "relaxed_positions_A": [[-0.81, 0.46, 6.73], [-2.92, 4.14, 6.72], [-5.04, 0.46, 6.72], [-5.86, 3.38, 7.13], [-2.06, 1.19, 7.46], [-2.92, 2.68, 7.45], [-3.78, 1.19, 7.46], [-3.79, 2.19, 8.94], [-2.92, 0.69, 8.94], [-2.06, 2.19, 8.94], [-5.85, -0.0, 9.49], [-4.97, 2.87, 9.91], [-5.85, 4.39, 9.92], [-6.73, 2.87, 9.91], [-6.72, 3.88, 11.36], [-5.85, 2.37, 11.36], [-4.97, 3.88, 11.36], [-2.92, 1.69, 11.87], [-7.88, 4.57, 12.33], [-5.85, 1.01, 12.33], [-3.82, 4.57, 12.33], [-0.87, 0.51, 13.75], [-2.93, 4.05, 13.75], [-4.97, 0.5, 13.75], [-5.86, 3.37, 14.33], [-2.05, 1.18, 14.7], [-2.92, 2.7, 14.7], [-3.8, 1.18, 14.7], [-3.8, 2.19, 16.15], [-2.93, 0.69, 16.16], [-2.06, 2.19, 16.15], [-5.85, -0.13, 16.48], [-5.01, 2.89, 16.98], [-5.85, 4.29, 17.09], [-6.7, 2.89, 16.99], [-3.73, 5.53, 6.73], [-5.84, -0.93, 6.72], [-7.96, 5.53, 6.72], [-0.01, 3.38, 7.13], [-4.99, 6.26, 7.46], [-5.85, -2.39, 7.45], [-6.71, -3.87, 7.46], [-6.72, -2.87, 8.94], [-5.85, 5.75, 8.94], [-4.98, -2.87, 8.94], [-8.77, 5.06, 9.49], [-7.89, -2.19, 9.91], [-0.0, 4.39, 9.92], [-0.88, 2.87, 9.91], [-0.87, 3.88, 11.36], [-8.77, -2.7, 11.36], [-7.9, -1.18, 11.36], [-5.85, 6.75, 11.87], [-2.06, 4.56, 12.33], [-8.76, -4.04, 12.33], [-6.73, -0.52, 12.33], [-3.82, 5.58, 13.78], [-5.85, -1.03, 13.77], [-7.88, -4.54, 13.77], [-0.02, 3.38, 14.33], [-4.97, 6.25, 14.79], [-5.84, -2.36, 14.79], [-6.72, -3.89, 14.79], [-6.75, -2.86, 16.27], [-5.85, 5.73, 16.28], [-4.96, -2.86, 16.28], [-8.66, 5.12, 16.49], [-7.99, -2.14, 17.08], [0.0, 4.36, 17.0], [-0.85, 2.88, 17.0], [-6.65, 0.46, 6.73], [-8.77, 4.14, 6.72], [-2.12, 5.53, 6.72], [-2.93, -1.69, 7.13], [-7.91, 1.19, 7.46], [-8.77, 2.68, 7.45], [-0.86, 6.26, 7.46], [-0.87, 7.26, 8.94], [-0.0, 5.75, 8.94], [-7.91, 2.19, 8.94], [-2.92, 5.06, 9.49], [-2.05, 7.94, 9.91], [-2.93, -0.67, 9.92], [-3.8, -2.19, 9.91], [-3.8, -1.18, 11.36], [-2.92, 7.43, 11.36], [-2.05, -1.18, 11.36], [-8.77, 1.69, 11.87], [-4.97, -0.52, 12.33], [-2.94, 6.09, 12.33], [-0.87, -0.5, 12.33], [-6.73, 0.5, 13.75], [-8.77, 4.05, 13.75], [-2.05, 5.58, 13.75], [-2.92, 8.46, 14.32], [-7.89, 1.19, 14.7], [-0.0, 7.77, 14.7], [-0.87, 6.24, 14.71], [-0.87, 7.26, 16.15], [-0.01, 5.75, 16.16], [-7.91, 2.19, 16.17], [-3.02, 5.13, 16.48], [-2.09, 7.96, 16.98], [-2.93, -0.71, 16.99], [-3.72, -2.14, 17.09], [-5.85, 6.74, 34.19], [-5.86, 0.04, 33.25], [-7.27, -2.56, 33.25], [-4.42, 7.55, 33.25], [-7.36, 0.83, 31.88], [-4.36, 5.86, 31.88], [-5.84, -1.66, 31.88], [-4.4, 7.58, 30.54], [-5.86, 0.0, 30.54], [-7.3, -2.54, 30.54], [-7.31, -0.85, 29.26], [-5.85, -3.39, 29.25], [-0.0, 3.39, 27.94], [-7.29, 0.82, 27.94], [-5.87, -1.71, 27.94], [-5.82, -0.03, 26.59], [-4.39, -2.5, 26.59], [-7.35, -2.56, 26.59], [-7.29, 0.82, 25.24], [-5.87, -1.71, 25.25], [-0.0, 3.39, 25.24], [-5.85, 6.74, 23.93], [-7.3, -0.85, 23.97], [-5.86, -0.0, 22.71], [-7.27, -2.56, 22.7], [-4.42, 7.55, 22.69], [-7.35, 0.84, 21.36], [-4.35, 5.86, 21.3], [-5.84, -1.65, 21.3], [-4.45, 7.54, 19.97], [-5.86, 0.11, 19.93], [-7.24, -2.57, 19.98], [-5.85, 6.74, 18.87], [-1.46, 4.21, 34.19], [-1.47, 7.63, 33.25], [-2.88, 5.04, 33.25], [-0.04, 5.02, 33.25], [-2.97, -1.71, 31.88], [-8.74, -1.73, 31.88], [-1.45, 5.94, 31.88], [-0.01, 5.04, 30.54], [-1.47, 7.6, 30.54], [-2.91, 5.05, 30.54], [-2.92, 6.74, 29.26], [-1.46, 4.21, 29.25], [-4.39, 5.93, 27.94], [-2.9, 8.42, 27.94], [-1.49, 5.89, 27.94], [-1.43, 7.57, 26.59], [-0.0, 5.1, 26.59], [-2.96, 5.03, 26.59], [-2.9, 8.42, 25.24], [-1.49, 5.89, 25.25], [-4.39, 5.92, 25.24], [-1.47, 4.21, 23.94], [-2.93, 6.73, 23.96], [-1.48, 7.59, 22.74], [-2.91, 5.06, 22.7], [0.0, 5.04, 22.74], [-3.0, -1.72, 21.4], [-8.72, -1.75, 21.4], [-1.44, 5.93, 21.36], [-8.74, -0.05, 20.1], [-1.51, 7.58, 20.09], [-2.81, 5.0, 19.93], [-1.27, 4.09, 19.04], [-1.46, 9.27, 34.19], [-1.47, 2.57, 33.25], [-2.88, -0.03, 33.25], [-0.04, 10.09, 33.25], [-2.97, 3.36, 31.88], [-8.74, 3.33, 31.88], [-1.45, 0.88, 31.88], [-0.01, 10.11, 30.54], [-1.47, 2.54, 30.54], [-2.91, -0.01, 30.54], [-2.92, 1.68, 29.26], [-1.46, -0.85, 29.25], [-4.39, 0.86, 27.94], [-2.9, 3.36, 27.94], [-1.49, 0.82, 27.94], [-1.43, 2.5, 26.59], [-0.0, 0.03, 26.59], [-2.96, -0.03, 26.59], [-2.9, 3.36, 25.24], [-1.49, 0.82, 25.25], [-4.39, 0.86, 25.24], [-1.46, 9.27, 23.94], [-2.93, 1.68, 23.98], [-1.46, 2.52, 22.75], [-2.93, -0.01, 22.74], [-0.01, 10.1, 22.7], [-2.96, 3.36, 21.36], [0.01, 8.4, 21.36], [-1.45, 0.86, 21.37], [-0.1, 10.05, 19.93], [-1.45, 2.51, 20.1], [-2.94, -0.02, 20.09], [-1.65, -0.96, 19.04], [-5.85, 1.68, 34.19], [-5.86, 5.1, 33.25], [-7.27, 2.5, 33.25], [-4.42, 2.49, 33.25], [-7.36, -4.24, 31.88], [-4.36, 0.8, 31.88], [-5.84, 3.41, 31.88], [-4.4, 2.51, 30.54], [-5.86, 5.07, 30.54], [-7.3, 2.52, 30.54], [-7.31, 4.21, 29.26], [-5.85, 1.68, 29.25], [-0.0, 8.46, 27.94], [-7.29, 5.89, 27.94], [-5.87, 3.35, 27.94], [-5.82, 5.03, 26.59], [-4.39, 2.56, 26.59], [-7.35, 2.5, 26.59], [-7.29, 5.89, 25.24], [-5.87, 3.35, 25.25], [-0.0, 8.45, 25.24], [-5.85, 1.67, 23.94], [-7.32, 4.22, 23.97], [-5.86, 5.1, 22.7], [-7.3, 2.53, 22.74], [-4.39, 2.53, 22.74], [-7.36, -4.25, 21.3], [-4.37, 0.81, 21.37], [-5.83, 3.44, 21.4], [-4.38, 2.54, 20.09], [-5.86, 5.13, 19.97], [-7.29, 2.56, 20.09], [-5.84, 1.89, 19.04]], "largest_force_eV_per_A": 0.043}, "run_times": ["structure search with the learned potential PET-MAD and D3 (237 atoms): 603 s on 16 vCPUs (AMD EPYC).", "r²SCAN+rVV10 relaxation of a slab in our DFT code, 3 runs (105 to 237 atoms): 90 to 736 s each on 16 vCPUs (AMD EPYC, Intel Xeon).", "r²SCAN+rVV10 single point of a slab in our DFT code (237 atoms): 234 s on 60 vCPUs (AMD EPYC).", "r²SCAN+rVV10 single point of a slab in our DFT code, 2 runs (105 to 132 atoms): 41 to 163 s each on 16 vCPUs (AMD EPYC)."]}